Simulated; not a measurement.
{"formula": "Ta6CrRu", "space_group": "I4/mmm", "property": "plasma frequency and Fermi velocity", "method": {"name": "r²SCAN", "program": "The DFT code and BoltzTraP2 26.3.1", "known_error": "In our tests on 28 metals, its plasma frequencies missed the measured ones by 13% in the median and were mostly too high, most of all in the magnets Fe and FeSn, at 1.7 and 2.6 times the measured."}, "notes": ["BoltzTraP2 interpolated the bands from 387 irreducible k-points. The sums over the Fermi surface are at 300 K, without spin–orbit coupling. The plasma frequency is Drude's, unscreened. All electrons are taken to have one mean free path λ, which isn't calculated. Correlations that make electrons heavier are left out.", "The remaining notes are on the crystal's structure and ground state.", "r²SCAN puts the magnetic metals Cr, Fe and Co too low in energy beside many of their compounds, so one that has been made can seem unstable, most of all where that element is among its competing phases."], "values": {"plasma_frequency_eV": 5.68, "rms_fermi_velocity_1e5_m_per_s": 5.94, "resistivity_times_mean_free_path_1e-16_ohm_m2": 9.63, "lowest_plasma_frequency_eV": 4.23, "highest_plasma_frequency_eV": 6.28, "resistivity_times_mean_free_path_along_best_axis_1e-16_ohm_m2": 7.98, "resistivity_times_mean_free_path_along_worst_axis_1e-16_ohm_m2": 16.4}, "structure": {"cell": {"a": 4.492, "c": 13.161}, "sites": [["Ta", "4e", 0, 0, 0.2474], ["Ta", "8g", 0, 0.5, 0.1175], ["Cr", "2a", 0, 0, 0], ["Ru", "2b", 0, 0, 0.5]], "relaxed_in": "r²SCAN", "starting_structure": "a calculated one from the Alexandria database"}, "ground_state": {"method": "r²SCAN", "program": "dft", "energy_above_hull_meV_per_atom": 33, "magnetic_order": "none"}, "notes_on_the_results": {"notes": ["The plasma frequency is 6.28 eV in the ab plane and 4.23 along c, with a root mean square of 5.68. On their own k-mesh, these sums have 0.58 states per eV and atom at the Fermi level.", "The resistivity times λ is 7.98 × 10⁻¹⁶ Ω m² in the ab plane and 16.4 along c, with a harmonic mean of 9.63."]}, "run_times": {"this_property": ["r²SCAN single point with band energies, 2 runs (8 atoms, 400 k-points): 16 s (bands at 65 k-points) and 19 s (bands at 161 k-points) on 4 vCPUs (AMD EPYC).", "r²SCAN single point with band energies, 3 runs (8 atoms, 400 k-points): from 10 s (bands at 387 k-points) to 13 s (bands at 320 k-points) on 16 vCPUs (AMD EPYC), summing to 35 s.", "BoltzTraP2, band interpolation and Boltzmann transport, 3 runs (8 atoms, 8 bands): from 10 s (65 irreducible k-points) to 11 s (387 irreducible k-points) on 4 vCPUs (AMD EPYC), summing to 31 s.", "Together these used 14 vCPU-minutes."]}}